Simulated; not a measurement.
{"formula": "SrCr2F6", "space_group": "C2/m", "property": "infrared spectrum", "method": {"name": "r²SCAN+U (U = 1 eV on Cr), from the harmonic vibrations at Γ and the Born charges, with those charges from Berry phases, and with the electronic permittivity in HSE06", "program": "dft", "known_error": "In our tests of r²SCAN on 200 measured infrared and Raman lines of 41 crystals, half of the frequencies were within 1.6% and nine in ten within 7%, soft ones worst, but no intensity was compared with a measurement; none of those tests was on a magnet."}, "notes": ["In our tests HSE06's electronic permittivity was 5% below the measured one in MnO, and 7 to 25% below PBEsol+U's in four oxides.", "By symmetry, the optical modes are 6Ag + 6Bg, seen in Raman spectra alone; and 5Au + 7Bu, seen in infrared spectra alone.", "Only a few kinds of bond are examined in naming a mode's motion, so it may also stretch others.", "The lines are at their harmonic, transverse frequencies. Stability away from Γ wasn't calculated. Intensities are areas, averaged over directions and for a mole of the formula as it's written. A relative one has the largest as 100, and is null where symmetry forbids the line. Brackets give the direction of the field that is absorbed. Only the main shares of the kinetic energy are given.", "The remaining notes are on the crystal's structure and ground state.", "In our tests on five chlorides and bromides, the gap in r²SCAN with a U was up to 1.5 eV too narrow. We have tested no fluoride, whose gap may be several eV too narrow.", "r²SCAN+U can choose the wrong magnetic order, or give one to a crystal that really has none."], "caution": "Some of these results are doubtful; see the notes after them.", "values": {"infrared_active_lines": 12, "strongest_line_cm-1": 461, "its_intensity_km_per_mol": 535, "total_intensity_km_per_mol": 1982, "highest_polar_longitudinal_frequency_cm-1": 565, "lines": [{"frequency_cm-1": 78, "symmetry": "Bu (⊥ b)", "relative_intensity": 12, "raman_active": false, "kinetic_energy": "F 67%, Sr 32%"}, {"frequency_cm-1": 82, "symmetry": "Bg", "relative_intensity": null, "raman_active": true, "kinetic_energy": "F 73%, Cr 27%"}, {"frequency_cm-1": 126, "symmetry": "Au (∥ b)", "relative_intensity": 14, "raman_active": false, "kinetic_energy": "Sr 48%, F 47%"}, {"frequency_cm-1": 131, "symmetry": "Bu (⊥ b)", "relative_intensity": 3, "raman_active": false, "kinetic_energy": "F 69%, Sr 21%"}, {"frequency_cm-1": 141, "symmetry": "Ag", "relative_intensity": null, "raman_active": true, "kinetic_energy": "F 98%"}, {"frequency_cm-1": 158, "symmetry": "Bg", "relative_intensity": null, "raman_active": true, "kinetic_energy": "Cr 74%, F 26%"}, {"frequency_cm-1": 158, "symmetry": "Bu (⊥ b)", "relative_intensity": 4, "raman_active": false, "kinetic_energy": "Sr 46%, F 33%, Cr 21%"}, {"frequency_cm-1": 175, "symmetry": "Bg", "relative_intensity": null, "raman_active": true, "kinetic_energy": "F 65%, Cr 35%"}, {"frequency_cm-1": 181, "symmetry": "Ag", "relative_intensity": null, "raman_active": true, "kinetic_energy": "F 87%"}, {"frequency_cm-1": 192, "symmetry": "Au (∥ b)", "relative_intensity": 0, "raman_active": false, "kinetic_energy": "F 71%, Cr 19%"}, {"frequency_cm-1": 200, "symmetry": "Bu (⊥ b)", "relative_intensity": 63, "raman_active": false, "kinetic_energy": "F 51%, Cr 44%"}, {"frequency_cm-1": 224, "symmetry": "Ag", "relative_intensity": null, "raman_active": true, "kinetic_energy": "F 93%"}, {"frequency_cm-1": 225, "symmetry": "Bu (⊥ b)", "relative_intensity": 33, "raman_active": false, "kinetic_energy": "F 50%, Sr 38%"}, {"frequency_cm-1": 244, "symmetry": "Au (∥ b)", "relative_intensity": 9, "raman_active": false, "kinetic_energy": "F 87%"}, {"frequency_cm-1": 246, "symmetry": "Ag", "relative_intensity": null, "raman_active": true, "kinetic_energy": "F 60%, Cr 40%"}, {"frequency_cm-1": 264, "symmetry": "Bg", "relative_intensity": null, "raman_active": true, "kinetic_energy": "F 72%, Cr 28%"}, {"frequency_cm-1": 331, "symmetry": "Bg", "relative_intensity": null, "raman_active": true, "kinetic_energy": "F 98%", "motion": "stretches Cr–F"}, {"frequency_cm-1": 361, "symmetry": "Bu (⊥ b)", "relative_intensity": 8, "raman_active": false, "kinetic_energy": "F 98%", "motion": "stretches Cr–F"}, {"frequency_cm-1": 411, "symmetry": "Au (∥ b)", "relative_intensity": 38, "raman_active": false, "kinetic_energy": "F 83%, Cr 17%", "motion": "stretches Cr–F"}, {"frequency_cm-1": 437, "symmetry": "Ag", "relative_intensity": null, "raman_active": true, "kinetic_energy": "F 89%", "motion": "stretches Cr–F"}, {"frequency_cm-1": 452, "symmetry": "Bg", "relative_intensity": null, "raman_active": true, "kinetic_energy": "F 65%, Cr 35%", "motion": "stretches Cr–F"}, {"frequency_cm-1": 458, "symmetry": "Au (∥ b)", "relative_intensity": 87, "raman_active": false, "kinetic_energy": "F 76%, Cr 24%", "motion": "stretches Cr–F"}, {"frequency_cm-1": 461, "symmetry": "Bu (⊥ b)", "relative_intensity": 100, "raman_active": false, "kinetic_energy": "F 57%, Cr 43%", "motion": "stretches Cr–F"}, {"frequency_cm-1": 487, "symmetry": "Ag", "relative_intensity": null, "raman_active": true, "kinetic_energy": "F 74%, Cr 26%", "motion": "stretches Cr–F"}]}, "structure": {"cell": {"a": 5.936, "b": 9.096, "c": 5.14, "beta": 94.42}, "sites": [["Sr", "2a", 0, 0, 0], ["Cr", "4h", 0, 0.3325, 0.5], ["F", "4i", 0.3561, 0, 0.2876], ["F", "8j", 0.1556, 0.1824, 0.7218]], "relaxed_in": "r²SCAN+U (U = 1 eV on Cr)", "starting_structure": "a calculated one from the Alexandria database"}, "ground_state": {"method": "r²SCAN+U", "program": "dft", "energy_above_hull_meV_per_atom": 71, "magnetic_order": "antiferromagnetic"}, "notes_on_the_results": {"notes": ["The second strongest line, at 458 cm⁻¹, is 87% as strong as the strongest, so a small error could make them change places.", "The Born charges, as means over directions and each element's atoms, are 2.53 for Sr, 2.07 for Cr and −1.11 for F. A line's dipole needn't follow from the mean Born charges, since their principal values run from 1.61 to 2.41 for Cr and from −1.56 to −0.51 for F.", "The remaining notes are on the crystal's structure and ground state.", "The lowest calculated mixture of competing phases rests on the fitted energy of Cr, with which that metal's compounds are usually off by 0.1 eV for each of its atoms, and seldom by over 0.3. Alloys and other metal-rich compounds of Cr are left out in r²SCAN+U, and one of them might lower the mixture."]}, "run_times": {"this_property": ["r²SCAN+U finite-difference Γ-point phonons with their ground state (18 atoms, 60 k-points, spin-polarised): 6.5 min on 16 vCPUs (Intel Xeon).", "r²SCAN+U single point with Berry-phase polarisation, 16 runs (18 atoms, 120 k-points, spin-polarised): 18 s to 1.9 min each on 16 vCPUs, summing to 13 min.", "HSE06 single point (18 atoms, 18 k-points, spin-polarised): 3.3 min on 16 vCPUs (Intel Xeon).", "HSE06 DFPT permittivity and Born charges with their ground state (18 atoms, 18 k-points, further k-points of its own for the field's response, spin-polarised): 4.4 min on 32 vCPUs (Intel Xeon).", "Together these used 8.3 vCPU-hours."]}}